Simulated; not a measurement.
{"formula": "FeTa2Se6", "space_group": "C2/m", "property": "one free layer's structure and bands, and the energy to peel it off the crystal", "method": {"name": "r²SCAN+rVV10", "program": "dft", "known_error": "Layers with moments or a Hubbard U are all but untested against measurement, and in our tests of r²SCAN+rVV10 on others its exfoliation energies lay within the wide scatter of measurements for three crystals and 35% under the one measurement for a fourth, and of gapless layers only graphene has been compared, whose work function it put 0.3 eV too low."}, "notes": ["The layer's values leave out spin–orbit coupling.", "The free layer keeps the order of spins that it has within the crystal, and no other was tried.", "r²SCAN can give a metal moments that the real one lacks, so the layer's may be false, and so may the bands that it has with them.", "The shortest contact between the crystal's layers is Se–Se.", "The layer was relaxed with about 14 Å of vacuum between its images, keeping its symmetry, and wasn't tested for distortions or unstable vibrations. Its cell is converged to about 0.3% by its stress, with any steps made between relaxations in fixed cells.", "The space group and the ground state are the bulk crystal's, as are the sizes of the errors in the later notes, though their warnings about the method hold for the layer too.", "The remaining notes are on the crystal's structure and ground state.", "Without a U, r²SCAN+rVV10 can turn an insulating sulfide or selenide with moments into a metal, as r²SCAN did GaV₄S₈ in our tests, though most such metals had no gap in HSE06 either.", "r²SCAN+rVV10 can give a metal moments that are too large, or that the real one lacks, and can choose the wrong order."], "caution": "Some of these results are doubtful; see the notes after them.", "values": {"exfoliation_energy_meV_per_Å2": 21.5, "exfoliation_energy_meV_per_atom": 75, "layer_band_gap_eV": 0.0, "layer_states_at_fermi_level_per_eV_per_atom": 0.18, "layer_band_overlap_eV": 0.55, "layer_work_function_eV": 5.13, "layer_magnetic_order": "antiferromagnetic", "layer_thickness_between_outermost_nuclei_Å": 3.86, "layer_strain_when_freed_percent": {"least": -0.3, "greatest": 0.0}, "layer_spacing_in_the_crystal_Å": 6.32, "shortest_contact_between_layers_Å": 3.55}, "structure": {"free_layer": {"layer_group_in_its_standard_setting": "c2/m11", "cell": {"a": 3.401, "b": 18.395, "gamma": 90.0}, "columns": ["element", "x", "y", "height_Å", "moment_within_its_sphere_μB"], "atoms": [["Fe", 0.0, 0.0, 0.0, 2.55], ["Fe", 0.5, 0.5, 0.0, -2.55], ["Ta", 0.0, 0.355, -0.41, 0.02], ["Ta", 0.5, 0.855, -0.41, -0.02], ["Ta", 0.0, 0.645, 0.41, 0.02], ["Ta", 0.5, 0.145, 0.41, -0.02], ["Se", 0.0, 0.9244, -1.93, -0.01], ["Se", 0.5, 0.4244, -1.93, 0.01], ["Se", 0.0, 0.104, -1.42, -0.02], ["Se", 0.5, 0.604, -1.42, 0.02], ["Se", 0.0, 0.7591, -1.351, 0.0], ["Se", 0.5, 0.2591, -1.351, 0.0], ["Se", 0.0, 0.2409, 1.351, 0.0], ["Se", 0.5, 0.7409, 1.351, 0.0], ["Se", 0.0, 0.896, 1.42, -0.02], ["Se", 0.5, 0.396, 1.42, 0.02], ["Se", 0.0, 0.0756, 1.93, -0.01], ["Se", 0.5, 0.5756, 1.93, 0.01]], "relaxed_in": "r²SCAN+rVV10"}, "bulk_crystal": {"cell": {"a": 12.786, "b": 3.401, "c": 10.416, "beta": 118.86}, "sites": [["Fe", "2a", 0, 0, 0], ["Ta", "4i", 0.3267, 0, 0.7159], ["Se", "4i", 0.0023, 0, 0.231], ["Se", "4i", 0.2121, 0, 0.1217], ["Se", "4i", 0.3367, 0, 0.4592]], "relaxed_in": "r²SCAN+rVV10", "starting_structure": "a calculated one from the Alexandria database"}}, "ground_state": {"method": "r²SCAN+rVV10", "program": "dft", "energy_above_hull_meV_per_atom": 30, "magnetic_order": "antiferromagnetic", "kind_of_order_is_decided_in_this_method": false}, "notes_on_the_results": {"notes": ["The layer's bands overlap only slightly, and the method makes gaps too narrow, so the real layer may have one.", "The cell given is the layer's magnetic one, with 2 times the area of its chemical cell.", "The remaining notes are on the crystal's structure and ground state.", "The magnetic order is undecided, since the lowest states are too close to rank with confidence."]}, "run_times": {"this_property": ["r²SCAN+rVV10 single point, 13 runs (18 atoms, spin-polarised): from 26 s (48 k-points, cell with vacuum) to 3.6 min (528 k-points) on 16 vCPUs, summing to 20 min.", "r²SCAN+rVV10 relaxation in a fixed cell, 4 runs (18 atoms, 48 k-points, spin-polarised, cell with vacuum): from 38 s to 47 s (both of those: 5 steps) on 16 vCPUs, summing to 2.9 min.", "r²SCAN+rVV10 single point with band energies, 2 runs (18 atoms, 48 k-points, spin-polarised, cell with vacuum): 71 s (bands at 40 k-points) and 88 s (bands at 80 k-points) on 16 vCPUs (AMD EPYC).", "Together these used 6.9 vCPU-hours."]}}